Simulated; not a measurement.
{"film": "amorphous In–Ga–Zn oxide (In:Ga:Zn = 2:1:1)", "defect": "an oxygen vacancy", "method": "Plane-wave PAW DFT in VASP 6.6.1, with the potentials In_d, Ga_d_GW, Zn, O and H, at 450 eV, in a periodic amorphous cell of about 72 metal atoms, made self-consistent at the one k-point (¼, ¼, ¼). Each run begins with a rough one in PBEsol, which in a charged cell gives a BRMIX warning, as it starts from neutral atoms. Every run is a single point at a structure that r²SCAN relaxed in our DFT code, in a cell that a learned potential had quenched. A defect's structure is a minimum from a search about one site. It needn't be the lowest there, nor its charge the stable one. The cell has one defect for about 100 O, and a uniform background cancels any charge. Its O are matched to the perfect film's by the least movement, which also names any vacant site, and a distance from the defect is from the nearest of that site and its H. r²SCAN and LAK are meta-GGAs, and HSE06 is a screened hybrid. A quadrupole coupling, as NMR sees it, is C_Q = eQV_zz/h, where V_zz is the largest principal value in size of the electric field gradient at the nucleus, with the atoms at rest and no spin. η is that tensor's asymmetry, from 0 to 1, and near 1 the sign of C_Q means little. Q is 2.85783 for ²H, −25.58 for ¹⁷O, 772 for ¹¹⁵In, 107 for ⁷¹Ga and 122 for ⁶⁷Zn, in mb (Pyykkö, Mol. Phys. 116, 1328, 2018), the last good to 8%. The cores are frozen, so their polarisation is left out. The atoms described are any H, any hydroxyl's O, the nearest metal to any H on metal and, where electrons are trapped, the nearby metal or pair of metals whose spheres gain most s electrons in r²SCAN. Beside an H, those must also match the metals that hold the electrons in our DFT code. If that leaves no O or no metal, the most changed one is added, which is that within 4 Å whose 1s level the defect moves most, up or down. In, Ga and Zn count as bonded to O within 2.65, 2.35 and 2.5 Å, and to H within 2.45, 2.2 and 2.25, and H to O within 1.3.", "film's_making": "The film is modelled by 8 cubic, periodic and stoichiometric cells of 171 atoms, with no surface and no hydrogen of their own. A learned potential cooled each from a melt, at 10 K/ps from 1,900 to 700 K, at no pressure. r²SCAN relaxed the cells to zero pressure, though a cube keeps a shear stress of about 1 GPa, and aged them: it put a vacancy (neutral, and +2) or a proton at each O, or a hydride beside each metal atom, relaxed, undid that and relaxed again, and kept any form that was over 0.04 eV lower with no O–O or metal–metal bond. A wider search can still find lower ones. A sputtered or ALD film isn't made so, and its structure may differ.", "known_errors": "Against PySCF's r²SCAN with all electrons in 11 small molecules, the gradients at In, Ga and Zn were on average 10 to 12% too small with the usual potentials, and 2 to 4% with semicore ones, which free the next s and p shells. With either they were about 4% too small at O, and 3% too large at H. In four cells of amorphous InGaZnO₄, semicore potentials raised In's by 10%, Ga's by 9% and Zn's by 4%. No value here is corrected for that. In five defects' cells with the usual potentials, a cutoff of 600 eV or four k-points moved an element's in r²SCAN by under 1% on average. No larger cell was tried, and no second code has repeated a film.", "lab_check": "Against seven measured couplings of Zn, Ga and O in crystalline oxides and hydroxides, r²SCAN's median miss was 20%, which misses our bar of 15%, LAK's 20% and HSE06's 18%. r²SCAN's were 20 to 26% too small at three Ga, 43% at the one Zn, and up to 17% too large at three O. With semicore potentials, which we tried afterwards, its median miss was 18%. We found none at In or H, or in a film.", "series": "Quadrupole couplings: oxygen vacancies in amorphous In–Ga–Zn oxide (In:Ga:Zn = 2:1:1)", "cell": {"name": "cell 8, site 120", "atoms_with_no_defect": "In36 Ga18 Zn18 O99", "side_Å": 12.94, "film's_density_g/cm³": 6.1}, "charge": "+2", "metals_about_the_vacant_site_in_the_perfect_film": "InGa2Zn", "atoms_within_4_Å_of_the_defect_or_described_below,_by_their_numbers_in_this_cell,_xyz_in_Å": "the vacant site: 0.00 0.00 0.00; O 137: 0.26 0.62 1.40; In 7: 0.62 0.08 -1.79; O 125: -0.81 1.54 -1.16; Ga 39: -0.79 1.92 0.64; Zn 59: -1.74 -1.41 0.18; Ga 40: 1.98 0.01 1.17; O 111: 2.37 0.59 -0.56; O 89: -0.27 -2.50 -0.60; Zn 55: -0.52 -0.51 2.82; O 110: -1.13 -2.05 1.83; O 142: 1.93 -1.81 1.42; O 152: -2.52 1.44 1.02; Ga 53: 0.47 -2.98 1.10; O 87: -3.14 -0.72 -0.85; O 117: -0.73 -0.86 -3.18; O 74: 2.02 -1.49 -2.36; O 148: 0.74 1.63 -3.27; Ga 42: -0.55 2.83 -2.53; O 134: -0.65 3.69 1.01; O 119: 2.88 0.45 2.71", "nuclei": [{"nucleus": "¹⁷O of atom 125", "is": "the most changed O within 4 Å", "neighbours_(and_how_many_O_each_metal_has)": "Ga at 1.84 Å (4 O), Ga at 1.90 Å (4 O), In at 2.14 Å (5 O)", "from_the_defect_Å": 2.1, "in_the_perfect_film": "Ga at 1.83 Å (4 O), Ga at 1.95 Å (5 O), In at 2.16 Å (6 O)", "moved_from_there_Å": 0.79, "in_the_perfect_film_in_r²SCAN": {"C_Q_MHz": 4.48, "η": 0.4}, "C_Q_MHz": {"r²SCAN": 3.78, "LAK": 3.48, "HSE06": 3.99}, "η": {"r²SCAN": 0.49, "LAK": 0.54, "HSE06": 0.45}}, {"nucleus": "⁶⁷Zn of atom 59", "is": "the most changed metal within 4 Å", "neighbours": "O at 1.87, 1.87 and 1.99 Å; nearest metal Zn at 2.86 Å", "from_the_defect_Å": 2.24, "in_the_perfect_film": "O at 1.91, 1.95, 1.96 and 2.12 Å; nearest metal Ga at 2.76 Å", "moved_from_there_Å": 0.31, "in_the_perfect_film_in_r²SCAN": {"C_Q_MHz": -22.3, "η": 0.94}, "C_Q_MHz": {"r²SCAN": 47.1, "LAK": 47.8, "HSE06": 48.3}, "η": {"r²SCAN": 0.71, "LAK": 0.69, "HSE06": 0.77}}], "other_atoms_within_4_Å": {"columns": "the atom (and its neighbours), its distance from the defect in Å, C_Q in MHz in the perfect film in r²SCAN, the same here in r²SCAN, LAK and HSE06, and η here in r²SCAN", "rows": ["O 137 (Ga2Zn, was InGa2Zn) 1.56 1.49 3.95 3.68 4.14 0.95", "In 7 (5 O) 1.89 -221 252 249 267 0.20", "Ga 39 (4 O, was 5 O) 2.17 9.0 -10.1 -10.1 -10.7 0.65", "Ga 40 (4 O, was 5 O) 2.30 11.2 -12.0 -11.9 -12.4 0.64", "O 111 (In3Ga) 2.51 3.46 4.55 4.28 4.74 0.36", "O 89 (GaZn2, was Ga2Zn2) 2.58 -3.05 2.78 2.73 2.81 0.43", "Zn 55 (4 O) 2.92 21.7 22.9 23.3 23.3 0.60", "O 110 (GaZn3) 2.97 2.11 -1.98 -1.91 -2.03 0.79", "O 142 (InGa2) 3.00 5.37 4.90 4.59 5.12 0.44", "O 152 (InGaZn) 3.07 2.33 -2.90 -2.73 -3.03 0.51", "Ga 53 (5 O, was 4 O) 3.22 -13.2 -15.3 -15.4 -15.9 0.89", "O 87 (In2Zn2) 3.33 3.21 3.37 3.16 3.52 0.79", "O 117 (In4) 3.37 2.05 -1.73 -1.60 -1.84 0.94", "O 74 (In3Ga) 3.45 -2.04 -2.00 -1.97 -2.00 0.74", "O 148 (In2GaZn) 3.73 -1.98 2.07 1.97 2.07 0.54", "Ga 42 (4 O) 3.84 22.8 22.6 22.7 23.4 0.80", "O 134 (InGaZn) 3.88 4.04 4.54 4.31 4.66 0.52", "O 119 (InGa2) 3.99 6.13 6.93 6.55 7.10 0.17"]}, "run_times": ["r²SCAN ground state, with core levels and field gradients, in VASP, 2 runs (170 to 171 atoms): 557 to 1,074 s each on 16 vCPUs (Intel Xeon).", "LAK ground state, with core levels and field gradients, in VASP (170 atoms): 1,004 s on 16 vCPUs (AMD EPYC).", "HSE06 ground state, with core levels and field gradients, in VASP (170 atoms): 3,250 s on 16 vCPUs (Intel Xeon)."]}